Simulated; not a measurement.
{"formula": "Cu3SbS4", "space_group": "I-42m", "property": "dilute substitutional solute", "of": {"solute": "Sn"}, "method": {"name": "r²SCAN supercell, relaxed in a fixed cell and corrected for its strain", "program": "dft", "known_error": "In pure non-magnetic metals, plain r²SCAN missed 22 measured heats of solution by 0.13 eV on average and up to 0.5, 32 changes of volume by 0.6 Å³ and up to 3.8, with transition metals' the worst, and 18 bindings with a vacancy by 0.07 eV and up to 0.2, and all three heats at saturation were 0.3 to 0.7 eV too high; no compound was checked."}, "notes": ["One atom of Sn took the place of one of Sb or Cu or S in a supercell of 48 atoms that repeats every 10.0 Å, and the atoms were relaxed in the fixed cell. Each of four unlike sites was calculated.", "An element's sites are numbered in the order in which the structure lists them.", "The values leave out spin–orbit coupling.", "The remaining notes are on the crystal's structure and ground state.", "r²SCAN puts Cu's and Ag's filled d levels too high, so such a compound's gap is typically 0.6 to 1.1 eV too narrow, and can close."], "values": {"replaces": "Sb", "heat_of_solution_from_its_element_eV": -1.94, "chemical_potential_of_the_replaced_atom_for_that_heat_from_its_element_eV": -0.85, "heat_of_solution_at_saturation_eV": -0.22, "change_of_volume_Å3_per_solute_atom": -2.2}, "structure": {"cell": {"a": 5.373, "c": 10.735}, "sites": [["Cu", "2a", 0, 0, 0], ["Cu", "4d", 0, 0.5, 0.25], ["Sb", "2b", 0, 0, 0.5], ["S", "8i", 0.2383, 0.2383, 0.1317]], "relaxed_in": "r²SCAN", "starting_structure": "a measured one from the Crystallography Open Database"}, "ground_state": {"method": "r²SCAN", "program": "dft", "energy_above_hull_meV_per_atom": 15, "magnetic_order": "none"}, "notes_on_the_results": {"notes": ["Its heat of solution on Sb is −1.94 eV, counted from grey Sn (space group Fd-3m), so dissolving it gives off heat. That is for the growth of the host that favours the solute most, with a chemical potential, counted from the element at 0 K, of −0.85 eV for Sb, in equilibrium with elemental S, solid Cu₉Sb₄S₁₂ (structure by analogy) and solid CuS from our own calculations. The heat would be 0.74 eV on Cu2, 0.90 eV on Cu1 and 1.21 eV on S, in the growth that favours each. At saturation the heat on Sb is −0.22 eV, with chemical potentials, counted from the elements at 0 K, of −1.73 eV for Sn and −0.85 eV for Sb, in equilibrium with elemental S, solid Cu₉Sb₄S₁₂ (structure by analogy), solid CuS from our own calculations and solid Cu₃SnS₄ from Alexandria. That heat depends on how stable solid Cu₉Sb₄S₁₂, solid CuS and solid Cu₃SnS₄ really are, for which only a predicted structure was used. With little or no cost even then, it may dissolve far beyond the dilute limit, or form a compound that isn't listed. r²SCAN puts grey tin about 0.1 eV too low beside the metal, which raises a heat that is counted from it.", "With the Sn on Sb, relaxing moves the nearest atoms: 4 S by 0.01 Å inwards. The Sn stays on the site, and as nearest neighbours has 4 S at 2.43 Å. By the cell's stress and the host's bulk modulus, each atom of Sn would shrink the crystal by 2.2 Å³, or 11% of a mean atom's volume. This state has no moments, and no run started with one on the solute.", "On Cu2 the Sn would change the volume by +27.0 Å³, and has 4 S at 2.37 to 2.49 Å. On Cu1 it would change the volume by +28.4 Å³, and has 4 S at 2.36 to 2.45 Å. On S it would change the volume by +12.2 Å³, ends 0.50 Å off the site, and has 1 S at 2.61 Å, 3 Cu at 2.62 to 2.71 Å and 1 Sb at 2.93 Å.", "No site between the atoms was calculated. Each cell was relaxed again after the Sn had been pushed 0.3 Å off its place, so that no symmetry could hold it. That gained no more than 0.02 eV. A lower form may still have been missed. Zero-point motion and the entropy of vibrations are left out."]}, "run_times": {"this_property": ["Choice of a supercell: 2 s on 16 vCPUs (Intel Xeon).", "r²SCAN single point (8 atoms, 1,050 k-points): 47 s on 16 vCPUs (AMD EPYC).", "r²SCAN single point, 10 runs: from 28 s (8 atoms, 1,050 k-points) to 3.9 min (48 atoms, 175 k-points) on 16 vCPUs (AMD EPYC), summing to 22 min.", "r²SCAN relaxation in a fixed cell, 12 runs (48 atoms, 3×3×3 k-mesh): from 46 s (4 steps) to 2.8 min (14 steps) on 16 vCPUs (AMD EPYC), summing to 18 min.", "Together these used 11 vCPU-hours.", "Its runs, timed or not, include those on the perfect crystal, but not any shared ones behind its elements' energies and its competing phases."]}}